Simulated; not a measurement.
{"formula": "SrMg2ZnSi", "space_group": "I4mm", "property": "orbital make-up of the electronic states", "method": {"name": "r²SCAN, with Löwdin's projections of the states", "program": "our DFT code", "known_error": "In our tests on 61 crystals, our DFT code and VASP agreed within 0.05 eV on a centre and 1 point on a share nine times in ten, but another choice of orbitals often changes a share by 10 to 60% of itself, and typically moves a centre by 0.1 eV, or by 0.3 for an early metal's d and 0.7 for a metal's p."}, "notes": ["Our DFT code projects the states on free atoms' orbitals, made orthogonal by Löwdin's method, and our own script averages over energy, so counts and shares are approximate.", "A shell's centre is the mean energy of the middle 80% of its filled states, over all its element's atoms, and its marks are the means around their 10% and 90% points. Its count includes its share of the bonds, so a formally empty shell has one too.", "In our tests against measurement (in arXiv:1505.05245 and arXiv:2007.11150), r²SCAN put the d states of Zn and Cd 1.6 to 3.2 eV too high.", "Energies are from the Fermi level, and states are counted down to −17 eV. A shell may have gaps between its marks, so its centre is a mean and needn't be a level. Weight in a distant band can pull a mark far out, and the centre too.", "Densities of states are of both spins, and are converged to about 5%, except beside narrow peaks and in dips. Those at the Fermi level are averaged over about 0.1 eV, so beside a steep edge they take in its tail.", "The empty d shell of Sr is projected on for the shares, and not for the counts.", "The d shell of Sr is wide enough to take in part of the neighbours' states, so its weight at the Fermi level can be too high."], "caution": "Some of these results are doubtful; see the notes after them.", "structure": {"cell": {"a": 4.423, "c": 11.808}, "sites": [["Sr", "2a", 0, 0, 0], ["Mg", "4b", 0, 0.5, 0.24], ["Zn", "2a", 0, 0, 0.3922], ["Si", "2a", 0, 0, 0.6004]], "relaxed_in": "r²SCAN", "starting_structure": "a calculated one from the Open Quantum Materials Database"}, "values": {"filled_shells": {"Zn 3d": {"electrons_per_atom": 10.0, "centre_eV": -7.3, "lower_mark_eV": -7.5, "upper_mark_eV": -7.1}, "Si 3p": {"electrons_per_atom": 4.4, "centre_eV": -1.98, "lower_mark_eV": -4.1, "upper_mark_eV": -0.7}}, "states_at_the_fermi_level_per_eV_per_atom": 0.3, "mean_states_per_eV_per_atom_in_ranges_from_the_fermi_level": {"−1.5 to 0 eV": 0.49, "−0.3 to 0 eV": 0.34, "0 to 0.3 eV": 0.25, "0 to 1.5 eV": 0.31}, "shares_at_the_fermi_level_percent": {"Sr 4d": 28, "Si 3p": 19, "the rest": 53}, "states_at_the_fermi_level_per_eV_per_atom_of_its_element": {"Sr 4d": 0.42, "Zn 3d": 0.005, "Si 3p": 0.29}}, "ground_state": {"method": "r²SCAN", "program": "our DFT code", "energy_above_hull_meV_per_atom": 13, "magnetic_order": "none"}, "notes_on_the_results": {"notes": ["Within 1.5 eV of the Fermi level the density of states, per eV and atom and averaged over about 0.1 eV, is highest (0.74) at −0.85 eV. It stays above half of that from −1.98 to −0.33 eV, which reaches beyond those 1.5 eV. Within 1.5 eV of the Fermi level it is lowest (0.21) at +0.55 eV.", "The rest of the states lies in shells that aren't named, such as most elements' outer s, or in no orbital, as between the atoms. At the Fermi level it is so large that the named shells are a poor description. Most metals' empty p shells aren't projected on, so their neighbours' counts and shares take in part of that weight."]}, "run_times": {"this_property": ["Our DFT code, r²SCAN single point with density of states, 2 runs (5 atoms, 9×9×9 k-mesh, 16×16×16 k-mesh for the density of states): 49 to 50 s each on 4 vCPUs (AMD EPYC).", "Of these, the runs added for the analysis of the shells (methods run: r²SCAN) used 3.3 vCPU-minutes.", "Of these, the runs added for the analysis of the Fermi level (methods run: r²SCAN) used 3.3 vCPU-minutes.", "A calculation may also rest on runs that weren't added for it."]}}